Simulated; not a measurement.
{"formula": "CaCu6O8", "space_group": "Fm-3m", "property": "Raman spectrum", "method": {"name": "harmonic modes at Γ, from force constants by displacements in r²SCAN", "program": "The DFT code, with our own scripts for the modes and their symmetries", "known_error": "In our tests on 8 metals, half of 23 measured Raman lines were met within 2.1%, but three were 13 to 15% off."}, "notes": ["Only a few kinds of bond are examined in naming a mode's motion, so it may also stretch others.", "The lines' areas aren't calculated.", "The magnetic order has less symmetry than the atoms, and the modes are averaged over its domains, so any splitting that it causes is left out.", "Scattering by magnons is left out.", "The k-points can move a metal's low modes far: in our tests a denser mesh raised one by half in one metal, and made a large imaginary one real in another.", "The remaining notes are on the crystal's structure and ground state.", "Without a U, r²SCAN can turn an insulating oxide or halide with moments into a metal.", "r²SCAN can give a metal moments that are too large, or that the real one lacks, and can choose the wrong order."], "caution": "Some of these results are doubtful; see the notes after them.", "structure": {"cell": {"a": 9.156}, "sites": [["Ca", "4a", 0, 0, 0], ["Cu", "24d", 0, 0.25, 0.25], ["O", "32f", 0.1458, 0.1458, 0.1458]], "relaxed_in": "r²SCAN", "starting_structure": "a calculated one from the Materials Project"}, "values": {"lines_allowed_by_symmetry": 4, "strongest_line_cm-1": null, "strongest_line_percent_of_area": null, "strongest_line_efficiency_1e-9_per_cm_per_sr": null, "total_efficiency_1e-9_per_cm_per_sr": null, "lines": [{"frequency_cm-1": 384, "symmetry": "T2g", "kinetic_energy_and_motion": "O 100%"}, {"frequency_cm-1": 434, "symmetry": "T2g", "kinetic_energy_and_motion": "O 100%; stretches Cu–O"}, {"frequency_cm-1": 447, "symmetry": "Eg", "kinetic_energy_and_motion": "O 100%; stretches Cu–O"}, {"frequency_cm-1": 550, "symmetry": "A1g", "kinetic_energy_and_motion": "O 100%"}], "optical_modes_by_where_symmetry_allows_them": {"Raman": "A1g + Eg + 2T2g", "infrared": "5T1u", "neither Raman nor infrared": "2A2u + 2Eu + T1g + 3T2u"}}, "ground_state": {"method": "r²SCAN", "program": "dft", "energy_above_hull_meV_per_atom": 78, "magnetic_order": "ferrimagnetic", "kind_of_order_is_decided_in_this_method": false}, "notes_on_the_results": {"notes": ["In r²SCAN the crystal has no gap, so any laser would be in resonance.", "A separate calculation of its harmonic spectrum, by frozen waves, found no imaginary mode at its own wavevectors.", "The remaining notes are on the crystal's structure and ground state.", "The magnetic order is undecided, since the lowest states are too close to rank with confidence.", "In its magnetic order, a distortion strains the crystal by up to 0.5% and shifts atoms by up to 0.03 Å, which is averaged out in the structure that is given."]}, "run_times": {"this_property": ["r²SCAN finite-difference Γ-point phonons with their ground state (15 atoms, 8×8×8 k-mesh, spin-polarised): 62 min on 16 vCPUs (Intel Xeon)."]}}